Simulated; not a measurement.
{"formula": "BaHI3O9", "space_group": "P2_1/c", "property": "point defect", "of": {"defect": "interstitial Ba"}, "method": {"name": "HSE06 supercell at one k-point, with the atoms held where r²SCAN left them after a search in PBEsol, and corrected for its size", "program": "VASP 6.6.1, with our DFT code for the band gap and the permittivities, and pydefect 0.10.1 for the correction"}, "notes": ["Charges from +2 to 0 were calculated, in a supercell of 112 atoms whose images lie 11.2 Å apart. There, at one mean-value k-point, away from Γ, VASP relaxed seven defect structures with PBEsol, and then, with r²SCAN, the best at each charge that the defect held. A relaxation stops, often at its first step in the second functional, once it is predicted to gain under 4 meV more in the first or 8 meV in the second, and that gain is counted. One that runs out of steps may have up to 50 meV left. The size correction (after Kumagai and Oba) uses a static permittivity of 9.0 to 11.4 by axis.", "Only its likeliest places were calculated, so a lower one may have been missed. Only the nearest neighbours are listed, so longer bonds may be left out.", "The remaining notes are on the crystal's structure and ground state.", "The gap in r²SCAN is typically 20 to 30% too narrow, by our tests.", "With spin–orbit coupling a gap in r²SCAN is usually too narrow, so it needn't be nearer the real one than the gap without."], "caution": "Some of these results are doubtful; see the notes after them.", "values": {"host_band_gap_eV": 4.74, "stable_charges": [2, 0], "further_charges_may_be_stable": true, "transition_levels": [{"charges": "+2/0", "above_valence_band_eV": 2.69, "below_conduction_band_eV": 2.05}]}, "structure": {"cell": {"a": 7.793, "b": 8.038, "c": 13.849, "beta": 92.76}, "sites": [["Ba", "4e", 0.1513, 0.2041, 0.001], ["H", "4e", 0.2817, 0.6635, 0.6759], ["I", "4e", 0.0299, 0.5095, 0.2318], ["I", "4e", 0.3219, 0.6696, 0.9667], ["I", "4e", 0.4335, 0.2054, 0.2715], ["O", "4e", 0.0071, 0.1889, 0.6701], ["O", "4e", 0.0527, 0.5469, 0.6526], ["O", "4e", 0.1623, 0.1031, 0.3287], ["O", "4e", 0.1804, 0.5526, 0.0415], ["O", "4e", 0.2329, 0.6277, 0.4874], ["O", "4e", 0.3375, 0.7019, 0.7367], ["O", "4e", 0.3378, 0.1005, 0.8045], ["O", "4e", 0.4031, 0.2152, 0.1421], ["O", "4e", 0.485, 0.1758, 0.4524]], "relaxed_in": "r²SCAN", "starting_structure": "a measured one from the Crystallography Open Database"}, "ground_state": {"method": "r²SCAN", "program": "our DFT code", "energy_above_hull_meV_per_atom": 0, "magnetic_order": "none"}, "notes_on_the_results": {"notes": ["VASP then ran HSE06 on three of the defect's structures and on the perfect cell, with the atoms held. Those are the states that were stable in r²SCAN or might become so, and the hybrid hasn't tested any other charge. The valence-band top is the perfect cell's highest level, moved by r²SCAN's step from its k-point to the true top, and the gap of 4.7 eV is HSE06's by our DFT code. These values leave out spin–orbit coupling, which narrows the ground state's gap by 0.11 eV.", "As the Fermi level rises through the gap, the defect's charge goes from +2 to 0. (+2/0) lies 2.69 eV above the valence-band top and 2.05 eV below the conduction-band bottom. It takes more than one electron at once (negative U), and there the charge +1 lies 0.96 eV higher. No negative state was found to be stable in the gap.", "Counting from the valence-band top, the study from r²SCAN's energies, in the same gap, has (+2/0) at 2.66 eV.", "At a charge of +2, it has 8 O at 2.63 to 2.78 Å. At a charge of 0, it has 7 O at 2.57 to 2.93 Å and 1 H at 2.91 Å, and one H atom has moved 1.2 Å away from it.", "No run was made at a negative charge, since the search stops where PBEsol shows no level of the defect's own for more electrons, so such a state isn't ruled out.", "HSE06 often makes so wide a gap too narrow, by a few tenths of an eV or, in the widest, by over 2 eV, so levels may lie further from one edge or both than is given, and one just inside the true gap may be missed.", "The remaining notes are on the crystal's structure and ground state.", "The ground state's band edges weren't searched for again with spin–orbit coupling, so its gap with that may be too wide."], "on_the_method": {"known_error": "This sort of defect wasn't checked systematically, but donors' levels deeper than 0.1 eV were 0.3 eV from measured ones on average, and anion vacancies' 0.5 eV."}}, "run_times": {"this_property": ["Our DFT code, r²SCAN single point (56 atoms, 12 k-points): 9 s on 16 vCPUs (AMD EPYC).", "Our DFT code, HSE06 single point with band energies (56 atoms, 8 k-points, bands at 2 k-points): 4.8 min on 32 vCPUs (AMD EPYC).", "Our DFT code, r²SCAN single point with band energies (56 atoms, 24 k-points, bands at 4 k-points): 20 s on 16 vCPUs (AMD EPYC).", "Our DFT code, r²SCAN DFPT Γ-point phonons, permittivity and Born charges with their ground state (56 atoms, 12 k-points, further k-points of its own for the field's response): 9.4 min on 16 vCPUs (Intel Xeon).", "pydefect, finite-size charge corrections, 9 runs: 2 s each on 4 vCPUs, summing to 18 s.", "Its runs, timed or not, include those on the perfect crystal, and the semilocal search for the defect's structures."]}}